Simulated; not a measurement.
{"fragment": "Ru(acac)3", "formula": "RuC15H21O6", "covered_by": "Si*, 10 in the cell, or 5.9 a nm²", "abbreviations": {"acac": "acetylacetonate, C5H7O2"}, "face": "Ru(10-15)", "about": "Part of a network of reactions for the thermal atomic layer deposition of Ru on itself. The slab was cut from the crystal at rev-vdW-DF2's lattice (a = 2.711, c = 4.276 Å), and is 7.2 Å thick, with its lowest 50% of atoms held. It has narrow (0001) terraces, between steps of both close-packed sorts. In rev-vdW-DF2's tests of this slab with Cl, CO and an adatom, a finer k-mesh than the energies' moved an energy of adsorption by up to 0.01 eV (0.6%), a wider cell (where the site was the same) by 0.01 eV (0.6%), and more held layers by 0.13 eV (7.0%), where the percentages are of those energies' mean size.", "method": "Plane-wave PAW DFT in our DFT code. rev-vdW-DF2 made the structures and vibrations, from starts that learned potentials proposed, and r²SCAN+rVV10, optB88-vdW and RPBE are single points on those structures. optB88-vdW is close kin to rev-vdW-DF2, so their agreement shows little. RPBE has no dispersion, so it binds large fragments too weakly, to the slab and to each other. A star marks what is adsorbed. Energies are electronic, with no zero-point energy unless they say so. PET-MAD ran with D3 dispersion. The slab is Ru100, with its lowest 50 atoms held, in a cell of 1.69 nm² by 27.5 Å, with a dipole correction. Its k-mesh is 2×2 shifted for structures and 2×2 shifted for energies, which are extrapolated from a Gaussian smearing of 0.2 eV. Each energy had a search for lower electronic states. rev-vdW-DF2's also tested for a magnet, and the other methods have spin only where it found one. In a bond or a structure the slab's atoms are marked (s) and the layer's (l), and z is from the slab's highest atom under the layer alone. Atoms count as bonded within 1.22 times the sum of their covalent radii plus 0.1 Å, and hollows of different stacking aren't told apart. Wavenumbers are with the slab held still, so by the reduced mass the stretch of a bond to one of its atoms is too low, by up to about half where that atom is much the lighter. The layer is held still too, so the stretch of a heavy atom's bond to one of its light atoms can be several times too low. The layer serves as the surface. Its atoms stay near their places in the lowest arrangement found in which all touch the slab, and none of the slab's moves by over about 1.8 Å. Each energy is taken against that layer alone. Whatever the equation names is added to the whole layer. Whether such a layer would form, or last at a process's temperature, isn't tested here.", "the_layer_alone_in_rev-vdW-DF2": {"copies_by_their_bonds": {"Si to 5 Ru": 10}, "contacts_of_bonding_length_between_copies": {"Si–Si": 10}}, "known_errors": ["Against 9 binding energies of H, O and small molecules on Ru, Rh and Ir, derived from measurements, the mean absolute error was 0.33 eV (29% of the mean size) in rev-vdW-DF2, 0.49 (43%) in r²SCAN+rVV10, 0.33 (29%) in optB88-vdW and 0.29 (25%) in RPBE. In rev-vdW-DF2, all of them were too strong. RPBE's error is mostly that of NH₃ and two alkanes, which it binds too weakly or not at all. In rev-vdW-DF2, 7 differences between them of over 0.2 eV (0.61 on average) were 25% off, and 100% had the right sign. So rev-vdW-DF2 missed our pass mark (0.2 eV and 25%, with differences under 50% off and 85% right in sign). Trends between faces are barely tested. No measured case had a halogen, a precursor or a large ligand, or was on Mo or a compound.", "In all 26 whole reactions that were checked against tabulated enthalpies (of metal halides, carbonyls and RuO₄), all four methods put the way from the gaseous precursor to the film too far uphill, by a mean 1.6 to 1.9 eV a molecule (47% to 57% of the mean size). Their spread doesn't show this error, and how it's shared among the steps is unknown.", "That check is of clean faces. Among spectators only two values were checked, water's binding among O on Ru and CO's barrier to burning among O on Rh (with 0.44 of a layer, against the measured 0.5), and the mean absolute error was 0.18 eV (20% of the mean size) in rev-vdW-DF2, 0.33 (37%) in r²SCAN+rVV10, 0.18 (21%) in optB88-vdW and 0.27 (30%) in RPBE. These are too few for a pass.", "A lower arrangement may exist. A fragment that is no step's reactant has seldom had such a start.", "Of 161 random states and tops on covered faces, a search twice as long from another seed found one lower by over 0.1 eV for 29 (18%), by 1.12 eV at most, and only a higher one for 25. It found one for 1 of the 2 that had none.", "In 14 random cases with no spin in the narrower cells, VASP's r²SCAN+rVV10 gave the saddles' heights over their two ends within 0.008 eV of this program's on average (1.0% of their mean size), and 0.04 eV at worst."], "search": "The learned potential PET-MAD relaxed 112 starts, and then 96 changes to the lowest. The starts brought the free molecule down onto the layer, so a lower form may lie behind a barrier. Another learned potential relaxed the lowest again, with more starts. DFT relaxed 4 of the proposed structures.", "reaction": "Ru(acac)3(g) → Ru(acac)3*", "its_energy_eV": {"covered": {"rev-vdW-DF2": -1.88, "r²SCAN+rVV10": -2.24, "optB88-vdW": -2.0, "RPBE": 1.65, "range": "3.89 eV, 200% of their mean size (0.36 eV without RPBE)", "signs": "differ, but only by RPBE's"}, "clean": {"rev-vdW-DF2": -5.6, "r²SCAN+rVV10": -6.42, "optB88-vdW": -5.63, "RPBE": -1.45}}, "rise_from_the_clean_face_eV": {"rev-vdW-DF2": 3.71, "r²SCAN+rVV10": 4.18, "optB88-vdW": 3.63, "RPBE": 3.1, "range": "1.08 eV, 30% of their mean size (0.55 eV without RPBE)", "signs": "agree"}, "in_rev-vdW-DF2": {"bonded": "O to 1 Si (×2); C to 1 Ru (×2); O to 1 Ru", "bonded_on_the_clean_face": "Ru to 2 Ru; O to 1 Ru (×4); C to 1 Ru (×3); C to 2 Ru", "bonds_to_the_slab_Å": {"O7–Si(l)": [1.88], "O29–Si(l)": [1.89], "C34–Ru(s)": [2.27], "O35–Ru(s)": [2.0], "C36–Ru(s)": [2.22]}, "own_bonds_Å": {"C2–C6": 1.49, "Ru1–O7": 2.11, "C6–O7": 1.36, "C6–C8": 1.37, "C8–C10": 1.44, "C10–C11": 1.5, "Ru1–O15": 2.02, "C10–O15": 1.27, "C16–C20": 1.5, "Ru1–O21": 2.0, "C20–O21": 1.27, "C20–C22": 1.41, "C22–C24": 1.38, "C24–C25": 1.48, "Ru1–O29": 2.13, "C24–O29": 1.35, "C30–C34": 1.53, "Ru1–O35": 2.1, "C34–O35": 1.42, "C34–C36": 1.5, "C36–C38": 1.44, "C38–C39": 1.51, "Ru1–O43": 2.02, "C38–O43": 1.28}, "bader_charge_e": -1.19, "bader_charges_e": {"Ru1": 1.36, "C2": 0.01, "C6": 0.53, "O7": -1.27, "C8": -0.02, "C10": 0.79, "C11": 0.01, "O15": -1.04, "C16": 0.02, "C20": 0.77, "O21": -1.07, "C22": -0.02, "C24": 0.57, "C25": -0.01, "O29": -1.27, "C30": 0.01, "C34": 0.36, "O35": -0.99, "C36": -0.16, "C38": 0.75, "C39": 0.01, "O43": -1.08}, "work_function_eV": {"the_layer_alone": 4.97, "with_it": 3.68}, "structure_Å": "Ru1 0.00 0.00 3.18; C2 -0.86 -4.15 3.30; H3 -0.35 -5.05 3.67; H4 -1.66 -3.87 4.01; H5 -1.36 -4.38 2.34; C6 0.07 -3.00 3.17; O7 -0.42 -1.94 2.48; C8 1.30 -2.94 3.79; H9 1.67 -3.87 4.22; C10 2.15 -1.80 3.97; C11 3.60 -2.03 4.28; H12 3.75 -2.94 4.88; H13 4.04 -1.16 4.78; H14 4.13 -2.18 3.32; O15 1.79 -0.58 3.91; C16 -2.23 -1.43 6.58; H17 -1.29 -1.57 7.13; H18 -2.68 -2.42 6.40; H19 -2.94 -0.85 7.18; C20 -1.95 -0.76 5.26; O21 -0.73 -0.76 4.88; C22 -3.01 -0.17 4.55; H23 -3.97 -0.16 5.07; C24 -3.03 0.42 3.30; C25 -4.29 1.04 2.83; H26 -4.16 2.13 2.64; H27 -4.62 0.62 1.86; H28 -5.09 0.91 3.57; O29 -1.96 0.48 2.49; C30 2.85 2.40 2.77; H31 2.48 2.09 3.76; H32 3.73 1.78 2.54; H33 3.14 3.46 2.81; C34 1.73 2.18 1.75; O35 1.38 0.81 1.82; C36 0.54 3.07 1.98; H37 0.80 4.14 1.86; C38 -0.19 2.91 3.21; C39 -0.97 4.07 3.77; H40 -0.47 4.45 4.67; H41 -1.98 3.75 4.06; H42 -1.05 4.89 3.03; O43 -0.17 1.87 3.95; Si(l) -0.38 -1.92 0.60; Si(l) -1.80 0.63 0.62; Ru(s) 2.11 2.58 -0.45; Ru(s) 0.75 0.33 -0.03; Ru(s) -0.52 2.77 0.06"}, "notes": ["Ru(acac)3* is bound differently on the clean face (Ru to 2 Ru; O to 1 Ru (×4); C to 1 Ru (×3); C to 2 Ru), so the two faces' values are of unlike states."], "run_times": ["a search for a fragment's layers with the learned potential PET-MAD (140 atoms): 3,524 s on 16 vCPUs (Intel Xeon).", "anneals by molecular dynamics, and relaxations with a learned potential, and not DFT (110 atoms): 104 s on one shared H100.", "relaxations with a learned potential, and not DFT, 2 runs (110 to 153 atoms): 2 to 33 s each on one shared H100.", "rev-vdW-DF2 relaxation of a slab in our DFT code, 6 runs (110 to 153 atoms): 176 to 2,618 s each on 16 vCPUs (AMD EPYC, Intel Xeon).", "rev-vdW-DF2 single point on a slab in our DFT code, with a search for lower electronic states, 5 runs (110 to 153 atoms): 123 to 1,407 s each on 16 vCPUs (AMD EPYC, Intel Xeon).", "a search for a fragment's poses with the learned potential PET-MAD (153 atoms): 5,395 s on 16 vCPUs (Intel Xeon).", "r²SCAN+rVV10 single point on a slab in our DFT code, with a search for lower electronic states, 2 runs (110 to 153 atoms): 352 to 450 s each on 16 vCPUs (AMD EPYC).", "optB88-vdW single point on a slab in our DFT code, with a search for lower electronic states, 2 runs (110 to 153 atoms): 72 to 159 s each on 16 vCPUs (AMD EPYC, Intel Xeon).", "RPBE single point on a slab in our DFT code, with a search for lower electronic states, 2 runs (110 to 153 atoms): 66 to 82 s each on 16 vCPUs (AMD EPYC).", "rev-vdW-DF2 force constants of an adsorbate by finite differences in our DFT code, 8 runs (153 atoms): 1,151 to 3,709 s each on 16 vCPUs (AMD EPYC, Intel Xeon)."]}